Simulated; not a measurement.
{"formula": "Hf4MoZn3", "space_group": "P4/mmm", "property": "Bader charges", "method": {"name": "r²SCAN, with Bader's analysis of the density", "program": "our DFT code", "known_error": "In our tests on over 100 crystals, our DFT code's and VASP's mean charges of an element differed by 0.01 e in the median, and by about 0.3 e at most, in perchlorates, where our DFT code's match a calculation with all the electrons."}, "notes": ["Sites are numbered by element in the order of the structure's list, and are given only where an element's atoms differ by 0.05 e or more.", "A Bader charge is not an oxidation state: in a salt it's usually smaller, and in an alloy it also counts how the atoms share the space.", "Our own script averages the atoms' charges, and gives any maximum of the density on a bond between two like atoms of a non-metal or metalloid to those atoms.", "Electrons between the atoms, as in an electride, count as an atom's unless the density has a maximum there.", "The values leave out spin–orbit coupling."], "values": {"mean_charges_e": {"Hf": 1.09, "Mo": -1.24, "Zn": -1.04}, "charges_of_unlike_sites_e": {"Hf1": 1.13, "Hf2": 1.06}, "mean_basin_volumes_Å3": {"Hf": 16.2, "Mo": 21.6, "Zn": 19.1}}, "structure": {"cell": {"a": 3.337, "c": 12.901}, "sites": [["Hf", "2g", 0, 0, 0.1207], ["Hf", "2g", 0, 0, 0.3748], ["Mo", "1c", 0.5, 0.5, 0], ["Zn", "1d", 0.5, 0.5, 0.5], ["Zn", "2h", 0.5, 0.5, 0.2503]], "relaxed_in": "r²SCAN", "starting_structure": "a calculated one from the Alexandria database"}, "ground_state": {"method": "r²SCAN", "program": "our DFT code", "energy_above_hull_meV_per_atom": 11, "magnetic_order": "none"}, "run_times": {"this_property": ["Our DFT code, r²SCAN single point with Bader charges (8 atoms, 676 k-points): 36 s on 4 vCPUs (AMD EPYC)."]}}